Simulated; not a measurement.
{"what": "The passage of one Bi atom through monolayer 1T-PtS₂ with two S vacancies, one in each face and as close as they can be.", "series": ["Metals through monolayer 1T-PtS₂ with two S vacancies, one in each face and as close as they can be (the metal changes)", "Bi through openings in monolayer 1T-PtS₂ (the opening changes)", "Bi through sheets with two chalcogen vacancies, one in each face and as close as they can be (the sheet changes)"], "method": "Plane-wave PAW DFT in our DFT code, with a smooth cutoff about 570 eV, Gaussian smearing of 0.01 eV, a dipole correction and a search for lower electronic states at each minimum and top. Structures, and every value that names no other method, are from r²SCAN+rVV10 on Γ alone, at its own lattice constant. The values of HSE06+rVV10, rev-vdW-DF2, RPBE are single points at those structures, and not their own minima or saddles. HSE06's rVV10 has our DFT code's own fitted damping. RPBE has no dispersion. Each value under energies includes the change that r²SCAN+rVV10 gave on a Γ-centred 3×3 k-mesh. The periodic cell is neutral, with one guest, and the sheet free-standing, with no substrate, metal film or field. Energies are static, with no zero-point or thermal terms, and with collinear spin and no spin–orbit coupling.", "search": "The learned potential PET-MAD-S 1.6 proposed the structures: it dropped the atom on up to ten spots of each face (or of one, where they're alike) and put it at 16 random places in the sheet, all within 3.3 Å of the defect's middle, and relaxed 15 ways through, of which 1 had its minima relaxed in DFT. The minima and tops given here were then relaxed in r²SCAN+rVV10, with every atom free and the cell fixed, the tops by a climbing elastic band. The atom was also dropped into the widest channel in r²SCAN+rVV10 itself. The path is the lowest over all those hops, which may be joined through copies by symmetry. Hops that looked far lower than the highest weren't climbed. No path was tried on which the atom stays behind in place of one of the sheet's, so a lower route may exist.", "lab_check": "The barriers are unchecked, as we found no measured one for a metal's passage through a known opening. Against related measurements, mostly on supported sheets or bulk crystals, r²SCAN+rVV10 missed two of our marks. Taking a top under the free atom's energy plus 0.3 eV as passable, it gave 4 of 5 reported outcomes (3 of them inferred with DFT's help), but not the only one that was blocked, Au at bilayer silica. For K on graphene it gave a binding 46% (0.46 eV) stronger, and a height just over 7% lower, than those on graphite, against marks of 25% and 7%. It met our marks on 6 bond lengths in graphene's holes (1.2% off on average; 4 are EXAFS fits of N-doped carbon powders) and on adatoms' sites and magnetism (5 of 6 right, but not Co's site).", "known_errors": "The search can miss a lower path or minimum. A second one, with other random starts and twice the effort, moved 5 of 58 random cases' barriers by over 0.1 eV: one down by 0.4 eV (53%), and four up by 8 to 14%. Another learned potential led DFT to a barrier over 0.1 eV lower in 2 of 27 (by 4 to 5%), and to such a deeper minimum in 1 of 28 (by 7% of its binding). Cells about twice as large moved 10 barriers by 0.05 eV on average (1.5% of their mean, but 45% of the smallest), and their binding energies by up to 7%, though the cases that depend most on the k-mesh weren't among them. In 4 cases VASP, on the same structures, differed by up to 0.02 eV in the barrier (at most 8%) and up to 0.13 eV in the binding energy (29% of that one).", "definitions": "A minimum counts if the guest has pulled none of the sheet's atoms from its place and lies within 4.1 Å of the defect's axis, or else only where no other was found. A landing is the lowest such one that an atom dropped from that side relaxed into, which can lie within the sheet, or at which the proposed paths stopped at over 1.8 Å from the middle on that side, if the way from there has the same top. A barrier is the path's top over that landing, so it leaves out the energy to get away again afterwards. The binding energy is the free atom's and the empty sheet's, less that of the deepest minimum that counts, which needn't lie on the path. A height is over the sheet's middle plane, as that lies about the atom. The solid metal is rhombohedral Bi.", "doubts": ["Some of these results are doubtful; see the notes after them."], "empty_sheet": {"cell": "Pt16S30", "unstrained_lattice_constant_A": 3.524, "faces_are_alike": true, "widest_straight_channel_radius_to_the_nuclei_A": 1.9, "cell_moment_muB": {"r²SCAN+rVV10": 0.0, "HSE06+rVV10": 0.0, "rev-vdW-DF2": 0.0, "RPBE": 0.0}, "highest_filled_and_lowest_empty_level_from_the_upper_vacuum_eV": {"r²SCAN+rVV10": [-6.14, -5.29], "HSE06+rVV10": [-6.33, -5.17]}, "about": "This is the lowest form that was found from starts near the plain cut. One whose atoms have hopped to other sites could be lower.", "largest_move_as_the_opening_relaxed_A": 0.17}, "free_atom_moment_muB": {"r²SCAN+rVV10": 3.0, "HSE06+rVV10": 3.0, "rev-vdW-DF2": 3.0, "RPBE": 3.0}, "outcome": "In r²SCAN+rVV10 the opening holds the atom 2.9 eV more tightly than the perfect sheet does, so getting away costs more than passing.", "energies": {"barrier_from_above_eV": {"r²SCAN+rVV10": 2.17, "HSE06+rVV10": 2.06, "rev-vdW-DF2": 2.21, "RPBE": 2.22}, "binding_energy_eV": {"r²SCAN+rVV10": 3.58, "HSE06+rVV10": 3.97, "rev-vdW-DF2": 3.54, "RPBE": 2.52}, "top_over_the_free_atom_eV": {"r²SCAN+rVV10": -1.41, "HSE06+rVV10": -1.91, "rev-vdW-DF2": -1.33, "RPBE": -0.3}, "deepest_minimum_over_the_solid_metal_eV": {"r²SCAN+rVV10": -1.04}, "top_over_the_solid_metal_eV": {"r²SCAN+rVV10": 1.14}, "deepest_minimum_over_an_adatom_on_the_perfect_sheet_eV": {"r²SCAN+rVV10": -2.91, "HSE06+rVV10": -3.08, "rev-vdW-DF2": -2.57, "RPBE": -2.45}, "top_over_an_adatom_on_the_perfect_sheet_eV": {"r²SCAN+rVV10": -0.73, "HSE06+rVV10": -1.02, "rev-vdW-DF2": -0.36, "RPBE": -0.22}}, "agreement": {"barrier_from_above": "The 4 functionals span 0.16 eV (7% of r²SCAN+rVV10's value), and agree on the sign.", "binding_energy": "The 4 functionals span 1.45 eV (41% of r²SCAN+rVV10's value), and agree on the sign.", "top_over_the_free_atom": "The 4 functionals span 1.61 eV (114% of r²SCAN+rVV10's value), and agree on the sign."}, "rates": {"about": "log₁₀ of the passages a second of an atom at the upper landing, by Arrhenius's law with an assumed, and not calculated, attempt frequency of 10¹³ per second. It leaves out getting away on the far side, and the atom's leaving by easier ways.", "at_100_C": {"r²SCAN+rVV10": -16.3, "HSE06+rVV10": -14.8, "rev-vdW-DF2": -16.8, "RPBE": -17.0, "spread_in_decades": 2.2}, "at_400_C": {"r²SCAN+rVV10": -3.2, "HSE06+rVV10": -2.4, "rev-vdW-DF2": -3.5, "RPBE": -3.6, "spread_in_decades": 1.2}}, "landing_from_above": {"height_A": 1.86, "nearest_neighbours_A": {"Pt": [2.69, 2.69, 2.79]}, "guest_hirshfeld_moment_muB": 0.2, "guest_bader_charge_e": 0.75, "largest_move_of_a_sheet_atom_A": 0.24, "cell_moment_muB": {"r²SCAN+rVV10": 1.0, "HSE06+rVV10": 1.0, "rev-vdW-DF2": 1.0, "RPBE": 1.0}, "highest_filled_and_lowest_empty_level_from_the_upper_vacuum_eV": {"r²SCAN+rVV10": [-5.89, -5.49], "HSE06+rVV10": [-6.16, -5.44]}}, "top_of_the_path": {"height_A": 0.23, "nearest_neighbours_A": {"Pt": [2.55, 2.62, 2.71], "S": [2.58]}, "guest_hirshfeld_moment_muB": 0.03, "guest_bader_charge_e": 0.99, "sheet_bonds_opened": ["Pt–S from 2.35 to 4.04 Å"], "largest_move_of_a_sheet_atom_A": 1.92, "cell_moment_muB": {"r²SCAN+rVV10": 1.0, "HSE06+rVV10": 1.0, "rev-vdW-DF2": 1.0, "RPBE": 1.0}, "highest_filled_and_lowest_empty_level_from_the_upper_vacuum_eV": {"r²SCAN+rVV10": [-5.69, -5.37], "HSE06+rVV10": [-5.94, -5.25]}, "energy_of_bending_the_sheet_alone_eV": 3.51}, "path": {"about": "From above to below, in r²SCAN+rVV10, without the finer mesh. Energies count from the landing from above, and the images' include the smearing's entropy.", "steps": [{"minimum_eV": 0.0, "height_A": 1.86, "nearest_neighbours_A": {"Pt": [2.69, 2.69, 2.79]}}, {"hop": "climbed", "top_eV": 2.12, "images_height_A": [1.86, 1.84, 1.48, 1.01, 0.23, -0.47, -1.31, -1.67, -1.86], "images_eV": [0.0, 1.04, 1.57, 1.93, 2.12, 1.43, 1.77, 0.83, 0.0], "images_cell_moment_muB": [1.0, 1.0, 1.0, 1.0, 1.0, 1.0, 1.0, 1.0, 1.0], "its_dips_relaxed": [{"minimum_eV": 1.33, "height_A": -0.63, "nearest_neighbours_A": {"Pt": [2.57, 2.95], "S": [2.59, 2.71]}}]}, {"minimum_eV": 0.0, "height_A": -1.86, "nearest_neighbours_A": {"Pt": [2.69, 2.69, 2.79]}}], "crosses_this_far_from_the_axis_A": 0.8}, "structures": {"about": "Cartesian positions in Å, from r²SCAN+rVV10, of the guest and of 24 of the sheet's atoms about its way.", "cell": [[14.094, 0.0, 0.0], [-7.047, 12.206, 0.0], [0.0, 0.0, 16.0]], "empty": ["Pt -0.80 1.38 0.00", "Pt -2.62 4.54 0.00", "S -0.84 3.47 1.19", "S -2.58 2.47 -1.19", "Pt 0.80 -1.38 0.00", "S 2.58 -2.47 1.19", "S 0.84 -3.47 -1.19", "Pt 2.59 1.50 -0.08", "S 4.33 0.50 1.22", "S 2.55 -0.49 -1.29", "Pt 0.87 4.53 -0.05", "S 2.60 3.50 1.22", "S 0.85 2.45 -1.29", "S -0.89 5.57 -1.29", "Pt 4.35 -1.51 -0.05", "S 4.42 2.55 -1.22", "S -4.42 -2.55 1.22", "Pt -4.35 1.51 0.05", "S -2.55 0.49 1.29", "S -4.33 -0.50 -1.22", "Pt -0.87 -4.53 0.05", "Pt -2.59 -1.50 0.08", "S -0.85 -2.45 1.29", "S -2.60 -3.50 -1.22"], "landing_from_above": ["Bi 0.87 0.51 1.93", "Pt -0.90 1.51 0.18", "Pt -2.64 4.56 -0.04", "S -0.89 3.62 1.25", "S -2.67 2.51 -1.29", "Pt 0.86 -1.53 0.17", "S 2.69 -2.58 1.25", "S 0.84 -3.56 -1.29", "Pt 2.64 1.52 0.02", "S 4.41 0.50 1.25", "S 2.54 -0.51 -1.16", "Pt 0.87 4.57 -0.02", "S 2.64 3.57 1.25", "S 0.83 2.45 -1.16", "S -0.87 5.58 -1.29", "Pt 4.39 -1.53 -0.02", "S 4.47 2.58 -1.28", "S -4.43 -2.56 1.23", "Pt -4.40 1.52 0.01", "S -2.67 0.51 1.31", "S -4.33 -0.50 -1.23", "Pt -0.88 -4.57 0.01", "Pt -2.59 -1.50 0.09", "S -0.89 -2.56 1.31", "S -2.60 -3.50 -1.23"], "top_of_the_path": ["Bi 0.14 0.81 0.22", "Pt -1.64 1.99 1.61", "Pt -2.62 4.63 0.11", "S -0.79 4.07 1.57", "S -2.53 2.45 -0.84", "Pt 0.86 -1.67 -0.18", "S 2.65 -2.55 1.13", "S 0.89 -3.72 -1.46", "Pt 2.72 1.57 -0.18", "S 4.36 0.52 1.11", "S 2.62 -0.54 -1.39", "Pt 0.91 4.60 -0.04", "S 2.71 3.54 1.12", "S 0.96 2.64 -1.42", "S -0.90 5.58 -1.24", "Pt 4.39 -1.53 -0.11", "S 4.61 2.60 -1.45", "S -4.47 -2.64 1.22", "Pt -4.42 1.47 0.18", "S -3.00 0.17 1.66", "S -4.33 -0.49 -1.16", "Pt -0.85 -4.63 -0.12", "Pt -2.62 -1.60 0.08", "S -0.81 -2.61 1.16", "S -2.59 -3.50 -1.33"]}, "notes_on_the_results": {"doubts": ["The finer k-mesh moved r²SCAN+rVV10's binding energy from 3.31 to 3.58 eV, so it probably depends on the cell's size too."]}, "run_times": ["relaxation with r²SCAN+rVV10 in our DFT code (3 atoms): 8 s on 8 vCPUs (AMD EPYC).", "starting structures, relaxed by the learned potential PET-MAD-S 1.6 (46 atoms): 41 s on 4 vCPUs (AMD EPYC).", "r²SCAN+rVV10 relaxations in our DFT code, with searches for lower electronic states, 21 runs (46 to 47 atoms): 76 to 342 s each on 16 vCPUs (AMD EPYC, AMD EPYC 9755, Intel Xeon).", "a search for resting places and paths, by the learned potential PET-MAD-S 1.6 (47 atoms): 566 s on 8 vCPUs (Intel Xeon).", "r²SCAN+rVV10 climbing elastic band in our DFT code, with a search for lower electronic states at its top (47 atoms): 5,891 s on 16 vCPUs (Intel Xeon).", "single points in our DFT code, with searches for lower electronic states, by r²SCAN+rVV10, rev-vdW-DF2, RPBE, 4 runs (1 to 47 atoms): 103 to 615 s each on 16 vCPUs (AMD EPYC, Intel Xeon).", "HSE06+rVV10 single point in our DFT code, started from r²SCAN+rVV10's, with searches for lower electronic states, 2 runs (47 atoms): 24 to 57 s each on one H100.", "single points in our DFT code, with searches for lower electronic states, by r²SCAN+rVV10 (46 atoms): 733 s on 16 vCPUs (Intel Xeon).", "HSE06+rVV10 single point in our DFT code, started from r²SCAN+rVV10's, with searches for lower electronic states, 2 runs (1 to 46 atoms): 13 to 42 s each on one H200.", "r²SCAN+rVV10 relaxation of the solid metal in our DFT code (2 atoms): 45 s on 8 vCPUs (Intel Xeon)."]}